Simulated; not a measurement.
{"formula": "Cu2ZnGeTe3S", "space_group": "Cm", "property": "point defect", "of": {"defect": "Cu vacancy"}, "method": {"name": "r²SCAN+rVV10 supercell at one k-point, searched from several starting structures in PBEsol, corrected for its size, and set against HSE06's band edges", "program": "VASP 6.6.1, with our DFT code for the band edges and the permittivity, and pydefect 0.10.1 for the correction", "known_error": "This sort of defect wasn't checked systematically, but donors' levels deeper than 0.1 eV were 0.4 eV from measured ones on average, and anion vacancies' 0.6 eV; formation energies were 0.5 eV off for Schottky and Frenkel pairs, nearly all in halides, and a like calculation of neutral oxygen vacancies was 0.8 eV off; those tests had no host whose gap r²SCAN closes."}, "notes": ["Charges from +1 to −1 were calculated, in a supercell of 48 atoms whose images lie 10.9 Å apart. There, at one mean-value k-point, away from Γ, VASP relaxed six defect structures with PBEsol, and then, with r²SCAN+rVV10, the best at each charge that the defect held. A relaxation stops, often at its first step in the second functional, once it is predicted to gain under 4 meV more in the first or 8 meV in the second, and that gain is counted. One that runs out of steps may have up to 50 meV left. The size correction (after Kumagai and Oba) uses a static permittivity of 10.8 to 11.8 by axis, from our DFT code's perturbation theory with r²SCAN. That functional gives this crystal next to no gap, so the permittivity is a rough one, from a coarse k-mesh that avoids the points of high symmetry, and with the response to a field in HSE06.", "The remaining notes are on the crystal's structure and ground state.", "r²SCAN+rVV10 puts Cu's and Ag's filled d levels too high, so such a compound's gap is typically 0.6 to 1.1 eV too narrow, and can close."], "caution": "Some of these results are doubtful; see the notes after them.", "values": {"host_band_gap_eV": 0.49, "stable_charges": [0, -1], "transition_levels": [{"charges": "0/-1", "above_valence_band_eV": 0.05, "below_conduction_band_eV": 0.44, "kind": "shallow acceptor"}], "formation_energy_with_fermi_level_at_valence_band_top_eV": {"0": 0.29, "-1": 0.33}, "formation_energy_with_fermi_level_in_mid_gap_eV": 0.09, "growth_for_these_energies": {"favours_the_defect": "most", "chemical_potentials_from_elements_at_0_K_eV": {"Cu": -0.27}, "in_equilibrium_with": ["the phases into which the crystal would decompose, in its place", "elemental Te", "solid GeTe from Alexandria", "solid Cu₃GeTe₄ (structure by analogy)"]}, "opposite_growth": {"chemical_potentials_from_elements_at_0_K_eV": {"Cu": -0.13}, "in_equilibrium_with": ["the phases into which the crystal would decompose, in its place", "elemental Ge", "solid GeTe from Alexandria", "solid Cu₃GeTe₄ (structure by analogy)"], "adds_to_formation_energy_eV": 0.14}}, "structure": {"cell": {"a": 8.185, "b": 8.263, "c": 7.051, "beta": 124.96}, "sites": [["Cu", "4b", 0, 0.2235, 0], ["Zn", "2a", 0.4655, 0, 0.4591], ["Ge", "2a", 0.0059, 0, 0.4673], ["Te", "2a", 0.613, 0, 0.2034], ["Te", "4b", 0.1221, 0.2503, 0.7407], ["S", "2a", 0.112, 0, 0.2246]], "relaxed_in": "r²SCAN+rVV10", "starting_structure": "a calculated one from the Open Quantum Materials Database"}, "ground_state": {"method": "r²SCAN+rVV10", "program": "our DFT code", "energy_above_hull_meV_per_atom": 61, "magnetic_order": "none"}, "notes_on_the_results": {"notes": ["Aligned by the mean electrostatic potential, HSE06's valence-band top lies 0.41 eV below r²SCAN+rVV10's, and its conduction-band bottom 0.11 eV above r²SCAN+rVV10's, whose bands overlap by 0.03 eV with the supercell's settings. Since its bands meet or nearly do, r²SCAN+rVV10's edges needn't be the same states as HSE06's, so whatever rests on them is rough. Spin–orbit coupling is left out, and may narrow that gap by up to a few tenths of an eV. Unless it is said below, a deep level stays put while those edges move, so its depth changes by that edge's shift.", "The level (0/−1) is shallow: no deeper state of its hole was found by a search that began in PBEsol, and a hydrogen-like model with a calculated band mass of 0.44 free-electron masses binds it by roughly 0.046 eV.", "At a charge of −1, its nearest S (at first 2.26 Å away) moves by under 0.05 Å on average, and its 3 nearest Te (at first 2.54 to 2.57 Å away) move about 0.15 Å inwards.", "These energies put the crystal 61 meV per atom above its competing phases of other formulas, so it is taken as level with them, which narrows the chemical potentials' range or fixes them.", "With the Fermi level less than 0.16 eV below the conduction-band bottom its energy is below zero, so it would form until it had pushed the Fermi level back. No growth is in equilibrium with so unstable a crystal. Its own atoms' chemical potentials are on average 0.06 eV higher than those that are used, and one element's may be many times that, which would shift the formation energies, but not the levels.", "With so narrow a gap in r²SCAN the bands are far from parabolic, so the band mass is rough, and so is a shallow level's depth."]}, "run_times": {"this_property": ["Our DFT code, r²SCAN single point, 2 runs (8 atoms): 25 s (60 k-points) and 35 s (200 k-points) on 4 vCPUs (Intel Xeon).", "Our DFT code, r²SCAN single point with band energies, 4 runs (8 atoms): from 14 s (100 k-points, bands at 4 k-points) to 1.8 min (128 k-points, bands at 1,053 k-points) on 4 vCPUs (Intel Xeon), summing to 3.5 min.", "Our DFT code, HSE06 single point with band energies, 2 runs (8 atoms, 75 k-points): 76 s (bands at 5 k-points) and 1.9 min (bands at 3 k-points) on 16 vCPUs (AMD EPYC).", "Our DFT code, HSE06 single point (8 atoms, 75 k-points): 72 s on 16 vCPUs (AMD EPYC).", "Our DFT code, r²SCAN DFPT permittivity and Born charges with their ground state, stopped by an error (8 atoms, 45 k-points): 2.6 min on 16 vCPUs (AMD EPYC).", "Our DFT code, HSE06 DFPT permittivity and Born charges with their ground state (8 atoms, 45 k-points): 14 min on 16 vCPUs (AMD EPYC).", "Our DFT code, r²SCAN DFPT Γ-point phonons with their ground state (8 atoms, 45 k-points): 30 min on 4 vCPUs (AMD EPYC 9R45).", "pydefect, finite-size charge corrections, 5 runs: 2 to 3 s each on 4 vCPUs (AMD EPYC), summing to 12 s.", "Its runs, timed or not, include those on the perfect crystal, and any on an element, but not those behind its hull of competing phases."]}}